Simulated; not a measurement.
{"fragment": "SiH2I2", "formula": "SiH2I2", "covered_by": "Si*, 21 in the cell, or 16.9 a nm²", "face": "tetragonal MoSi₂(112)", "about": "Part of a network of reactions for the thermal atomic layer deposition of MoSi2 on itself. The slab was cut from the crystal at rev-vdW-DF2's lattice (a = 3.215, c = 7.867 Å), and is 8.3 Å thick, with its lowest 57% of atoms held and Si outermost. In rev-vdW-DF2 it had the lowest surface energy of 19 endings of 9 low-index faces that aren't polar, each in its smallest cell, at chemical potentials midway between those of the film's equilibria with its two neighbouring solids. In rev-vdW-DF2's tests of this slab with Cl, CO and an adatom, a finer k-mesh than the energies' moved an energy of adsorption by up to 0.02 eV (1.8%), a wider cell (where the site was the same) by 0.03 eV (2.3%), and more held layers by 0.09 eV (7.4%), where the percentages are of those energies' mean size. Its outer atoms shift off their symmetric places, in patterns that lie within 0.02 eV a cell of one another. The film is taken to be this form of the crystal, though it may grow in another, or be amorphous.", "method": "Plane-wave PAW DFT in our DFT code. rev-vdW-DF2 made the structures and vibrations, from starts that learned potentials proposed, and r²SCAN+rVV10, optB88-vdW and RPBE are single points on those structures. optB88-vdW is close kin to rev-vdW-DF2, so their agreement shows little. RPBE has no dispersion, so it binds large fragments too weakly, to the slab and to each other. A star marks what is adsorbed. Energies are electronic, with no zero-point energy unless they say so. PET-MAD ran with D3 dispersion. The slab is Mo24Si60, with its lowest 48 atoms held, in a cell of 1.24 nm² by 30 Å, with a dipole correction. Its k-mesh is 2×2 shifted for structures and 3×3 for energies, which are extrapolated from a Gaussian smearing of 0.2 eV. Each energy had a search for lower electronic states. rev-vdW-DF2's also tested for a magnet, and the other methods have spin only where it found one. In a bond or a structure the slab's atoms are marked (s) and the layer's (l), and z is from the slab's highest atom under the layer alone. Atoms count as bonded within 1.22 times the sum of their covalent radii plus 0.1 Å, and hollows of different stacking aren't told apart. Wavenumbers are with the slab held still, so by the reduced mass the stretch of a bond to one of its atoms is too low, by up to about half where that atom is much the lighter. The layer is held still too, so the stretch of a heavy atom's bond to one of its light atoms can be several times too low. The layer serves as the surface. Its atoms stay near their places in the lowest arrangement found in which all touch the slab, and none of the slab's moves by over about 1.8 Å. Each energy is taken against that layer alone. Whatever the equation names is added to the whole layer. Whether such a layer would form, or last at a process's temperature, isn't tested here.", "the_layer_alone_in_rev-vdW-DF2": {"copies_by_their_bonds": {"Si to 1 Si": 10, "Si to 1 Mo and 2 Si": 5, "Si to 1 Mo and 3 Si": 2, "no bond to the slab": 2, "Si to 1 Mo and 1 Si": 1, "Si to 1 Mo and 4 Si": 1}, "contacts_of_bonding_length_between_copies": {"Si–Si": 33}, "it_rebuilds_the_face": "It moves atoms of the slab by up to about 1.6 Å."}, "known_errors": ["Against 9 binding energies of H, O and small molecules on Ru, Rh and Ir, derived from measurements, the mean absolute error was 0.33 eV (29% of the mean size) in rev-vdW-DF2, 0.49 (43%) in r²SCAN+rVV10, 0.33 (29%) in optB88-vdW and 0.29 (25%) in RPBE. In rev-vdW-DF2, all of them were too strong. RPBE's error is mostly that of NH₃ and two alkanes, which it binds too weakly or not at all. In rev-vdW-DF2, 7 differences between them of over 0.2 eV (0.61 on average) were 25% off, and 100% had the right sign. So rev-vdW-DF2 missed our pass mark (0.2 eV and 25%, with differences under 50% off and 85% right in sign). Trends between faces are barely tested. No measured case had a halogen, a precursor or a large ligand, or was on Mo or a compound.", "That check is of clean faces. Among spectators only two values were checked, water's binding among O on Ru and CO's barrier to burning among O on Rh (with 0.44 of a layer, against the measured 0.5), and the mean absolute error was 0.18 eV (20% of the mean size) in rev-vdW-DF2, 0.33 (37%) in r²SCAN+rVV10, 0.18 (21%) in optB88-vdW and 0.27 (30%) in RPBE. These are too few for a pass.", "A lower arrangement may exist. A fragment that is no step's reactant has seldom had such a start.", "Of 161 random states and tops on covered faces, a search twice as long from another seed found one lower by over 0.1 eV for 29 (18%), by 1.12 eV at most, and only a higher one for 25. It found one for 1 of the 2 that had none.", "In 14 random cases with no spin in the narrower cells, VASP's r²SCAN+rVV10 gave the saddles' heights over their two ends within 0.008 eV of this program's on average (1.0% of their mean size), and 0.04 eV at worst."], "search": "The learned potential PET-MAD relaxed 112 starts, and then 64 changes to the lowest. The starts brought the free molecule down onto the layer, so a lower form may lie behind a barrier. Another learned potential relaxed the lowest again, with more starts. DFT relaxed 5 of the proposed structures.", "reaction": "SiH2I2(g) → SiH2I2*", "its_energy_eV": {"covered": {"rev-vdW-DF2": -0.67, "r²SCAN+rVV10": -0.66, "optB88-vdW": -0.79, "RPBE": 0.28, "range": "1.07 eV, 178% of their mean size (0.13 eV without RPBE)", "signs": "differ, but only by RPBE's"}, "clean": {"rev-vdW-DF2": -0.64, "r²SCAN+rVV10": -0.65, "optB88-vdW": -0.71, "RPBE": 0.17}}, "rise_from_the_clean_face_eV": {"rev-vdW-DF2": -0.04, "r²SCAN+rVV10": -0.01, "optB88-vdW": -0.08, "RPBE": 0.11, "range": "0.19 eV, of values near zero (0.07 eV without RPBE)", "signs": "differ, but only by RPBE's"}, "in_rev-vdW-DF2": {"bonded": "no bond to the slab", "bonded_on_the_clean_face": "no bond to the slab", "bonds_to_the_slab_Å": "none, and the nearest contact is 3.19 Å", "own_bonds_Å": {"I1–Si2": 2.47, "Si2–H3": 1.49, "Si2–H4": 1.49, "Si2–I5": 2.47}, "bader_charge_e": -0.03, "bader_charges_e": {"I1": -0.49, "Si2": 2.21, "H3": -0.63, "H4": -0.62, "I5": -0.5}, "work_function_eV": {"the_layer_alone": 4.62, "with_it": 4.43}, "wavenumbers_cm-1": "13 18 26 30 32 73 85 298 360 453 625 733 878 2158 2185", "structure_Å": "I1 0.00 0.00 4.99; Si2 0.15 2.36 5.70; H3 1.42 2.94 5.19; H4 0.07 2.38 7.18; I5 -1.73 3.72 4.85"}, "doubts": ["Some of these results are doubtful; see the notes after them."], "notes_on_the_results": {"doubts": ["SiH2I2* moves distant atoms of the slab or the layer by up to 0.57 Å, so its energy may include a change of the face itself."]}, "run_times": ["a search for a fragment's layers with the learned potential PET-MAD (113 atoms): 2,237 s on 16 vCPUs (AMD EPYC).", "anneals by molecular dynamics, and relaxations with a learned potential, and not DFT (105 atoms): 147 s on one shared H100.", "relaxations with a learned potential, and not DFT, 2 runs (105 to 110 atoms): 1 to 24 s each on one shared H100.", "rev-vdW-DF2 relaxation of a slab in our DFT code, 10 runs (105 to 110 atoms): 83 to 837 s each on 16 vCPUs (AMD EPYC, Intel Xeon).", "rev-vdW-DF2 single point on a slab in our DFT code, with a search for lower electronic states, 6 runs (105 to 110 atoms): 54 to 846 s each on 16 vCPUs (AMD EPYC, Intel Xeon).", "a search for a fragment's poses with the learned potential PET-MAD (110 atoms): 738 s on 16 vCPUs (AMD EPYC).", "r²SCAN+rVV10 single point on a slab in our DFT code, with a search for lower electronic states, 3 runs (105 to 110 atoms): 99 to 374 s each on 16 vCPUs (AMD EPYC, Intel Xeon).", "optB88-vdW single point on a slab in our DFT code, with a search for lower electronic states, 3 runs (105 to 110 atoms): 58 to 162 s each on 16 vCPUs (AMD EPYC, Intel Xeon).", "RPBE single point on a slab in our DFT code, with a search for lower electronic states, 3 runs (105 to 110 atoms): 60 to 217 s each on 16 vCPUs (Intel Xeon).", "rev-vdW-DF2 force constants of an adsorbate by finite differences in our DFT code (110 atoms): 499 s on 16 vCPUs (AMD EPYC)."]}